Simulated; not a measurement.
{"formula": "Pt5Al", "space_group": "Cmmm", "property": "optical response and colour of a metal", "method": {"name": "r²SCAN", "program": "dft", "known_error": "In our tests on 21 metals, its reflectance near 633 nm missed the measured one by 4 percentage points in the median, but by 19 to 28 in copper, TiN and AuAl₂, and in an earlier test by 38 in VN."}, "notes": ["The spectrum is that of independent particles, without local fields or spin–orbit coupling. The free electrons' damping isn't calculated, but taken as 0.1 eV. The transitions between bands are smeared by 0.1 eV, and their lifetimes, which would smooth peaks and dips, are left out.", "A reflectance is a flat surface's at normal incidence, and the colour is that of its mirror reflection in daylight. They and ε are means over polarisations. The film is free-standing and has that mean ε, and the sunlight is AM1.5G. The sphere is far smaller than the wavelength, and a value for a range is a mean over photon energy.", "The lowest plasmon is taken as the first energy at which ε₁ rises through zero with an ε₂ under 2, or under 5 if that zero is sharp."], "structure": {"cell": {"a": 3.896, "b": 11.71, "c": 3.927}, "sites": [["Pt", "2a", 0, 0, 0], ["Pt", "4i", 0, 0.3341, 0], ["Pt", "4j", 0, 0.1582, 0.5], ["Al", "2c", 0.5, 0, 0.5]], "relaxed_in": "r²SCAN", "starting_structure": "a calculated one from the Alexandria database"}, "values": {"unscreened_plasma_energy_of_free_electrons_eV": 4.89, "least_unscreened_plasma_energy_over_polarisations_eV": 4.22, "polarisation_of_plasmon_and_onset": "along a", "lowest_plasmon_eV": null, "interband_onset_eV": null, "reflectance_percent": {"450 nm": 64, "550 nm": 66, "633 nm": 66, "650 nm": 66}, "permittivity_at_633_nm": {"ε1": -8.9, "ε2": 30}, "interband_ε2": {"0.5 eV": 85, "0.75 eV": 66, "1 eV": 49, "1.25 eV": 39, "1.5 eV": 38, "2 eV": 29, "3 eV": 14, "5 eV": 5.1}, "plasmonic_quality_−ε1/ε2_at_633_nm": 0.3, "colour_CIELAB": {"L*": 85, "a*": -1, "b*": 2, "C*": 2}, "sunlight_absorbed_by_an_opaque_piece_percent": 32, "daylight_through_a_10_nm_film_percent": 16, "width_of_hyperbolic_range_eV": 0.0, "absorption_of_a_small_sphere_in_water_um2_per_um3": {"400 to 700 nm": 13, "700 to 1350 nm": 3.4}, "mean_interband_ε2_from_800_to_2500_nm": 52}, "ground_state": {"method": "r²SCAN", "program": "dft", "energy_above_hull_meV_per_atom": 6, "magnetic_order": "none"}, "notes_on_the_results": {"notes": ["The free electrons' plasma energy is 4.89 eV (5.4 along a, 4.2 along b and 5.0 along c). The plasmon is given for light polarised along a, where the crystal conducts best. That polarisation's ε₁ first rises through zero at 5.46 eV, but with an ε₂ of 5.4 that is too damped to count as a plasmon. That polarisation has no plasmon up to 24 eV.", "For light polarised along a, the ε₂ of the transitions between bands is already over 1 at 0.3 eV, the lowest energy that is looked at, so no onset is given.", "Between 0.5 and 5 eV, a small sphere of it in water absorbs with its most prominent peak at 4.84 eV, where its cross-section for each volume is 89 μm² per μm³ and ε is −2.3 + 4.9i for the polarisation that absorbs most. The sphere's plasmon needs ε₁ near −3.5 and a small ε₂.", "From 0.90 eV to 1.49 eV, ε₁ is negative for one polarisation and positive for another, and that is the widest of several such stretches. But to count as hyperbolic it has to be larger in size than ε₂ in both, and no such range is 0.05 eV wide. Within that stretch it comes nearest at 1.28 eV, where ε is −20 + 43i along a, 12 + 46i along b and −18 + 33i along c."]}, "run_times": {"this_property": ["r²SCAN single point with independent-particle optics (6 atoms, 648 k-points, 53 empty bands): 20 min on 4 vCPUs (AMD EPYC)."]}}